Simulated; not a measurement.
{"formula": "C12H14Cl2N2OS", "space_group": "P-1", "property": "orbital make-up of the electronic states", "method": {"name": "r²SCAN+rVV10, with Löwdin's projections of the states", "program": "our DFT code", "known_error": "In our tests on 61 crystals, our DFT code and VASP agreed within 0.05 eV on a centre and 1 point on a share nine times in ten, but another choice of orbitals often changes a share by 10 to 60% of itself, and typically moves a centre by 0.1 eV, or by 0.3 for an early metal's d and 0.7 for a metal's p."}, "notes": ["Our DFT code projects the states on free atoms' orbitals, made orthogonal by Löwdin's method, and our own script averages over energy, so counts and shares are approximate.", "A shell's centre is the mean energy of the middle 80% of its filled states, over all its element's atoms, and its marks are the means around their 10% and 90% points. Its count includes its share of the bonds, so a formally empty shell has one too.", "Energies are from the valence-band top, and states are counted down to −12 eV. A shell may have gaps between its marks, so its centre is a mean and needn't be a level. Weight in a distant band can pull a mark far out, and the centre too.", "The shares of the highest filled and the lowest empty state are means over any states that are degenerate with them. Those within 0.3 eV can differ, since a flatter band nearby can outweigh that state.", "The rest of the states lies in shells that aren't named, such as most elements' outer s, or in no orbital, as between the atoms.", "The remaining notes are on the crystal's structure and ground state.", "In a crystal of molecules, the gap in r²SCAN+rVV10 was typically 35 to 45% narrower than by G₀W₀ in our tests."], "caution": "Some of these results are doubtful; see the notes after them.", "structure": {"cell": {"a": 5.641, "b": 10.492, "c": 11.643, "alpha": 89.8, "beta": 86.1, "gamma": 78.21}, "sites": [["C", "2i", 0.0083, 0.2666, 0.4485], ["C", "2i", 0.0288, 0.886, 0.7021], ["C", "2i", 0.0961, 0.8315, 0.5924], ["C", "2i", 0.152, 0.1573, 0.2305], ["C", "2i", 0.1851, 0.3084, 0.3785], ["C", "2i", 0.2059, 0.4663, 0.7718], ["C", "2i", 0.2262, 0, 0.8389], ["C", "2i", 0.2569, 0.2269, 0.7892], ["C", "2i", 0.2602, 0.2542, 0.2702], ["C", "2i", 0.2607, 0.366, 0.9656], ["C", "2i", 0.3314, 0.3472, 0.8365], ["C", "2i", 0.392, 0.6724, 0.1878], ["H", "2i", 0.0091, 0.4821, 0.7873], ["H", "2i", 0.0428, 0.6928, 0.4662], ["H", "2i", 0.068, 0.3672, 0.9852], ["H", "2i", 0.1306, 0.0677, 0.6849], ["H", "2i", 0.2104, 0.112, 0.147], ["H", "2i", 0.249, 0.4559, 0.6793], ["H", "2i", 0.2644, 0.5528, 0.8019], ["H", "2i", 0.2963, 0.4595, 0.9927], ["H", "2i", 0.2946, 0.7577, 0.1442], ["H", "2i", 0.3652, 0.2912, 0.0178], ["H", "2i", 0.3322, 0.5865, 0.1573], ["H", "2i", 0.3419, 0.6833, 0.2799], ["H", "2i", 0.3825, 0.1195, 0.9309], ["H", "2i", 0.4052, 0.2849, 0.2187], ["O", "2i", 0.1714, 0.2264, 0.6952], ["N", "2i", 0.1296, 0.9896, 0.7384], ["N", "2i", 0.2958, 0.1173, 0.8572], ["S", "2i", 0.267, 0.8856, 0.9403], ["Cl", "2i", 0.3082, 0.8894, 0.5035], ["Cl", "2i", 0.3192, 0.4301, 0.4284]], "relaxed_in": "r²SCAN+rVV10", "starting_structure": "a measured one from the Crystallography Open Database"}, "values": {"filled_shells": {"C 2p": {"electrons_per_atom": 2.7, "centre_eV": -5.13, "lower_mark_eV": -9.3, "upper_mark_eV": -1.8}, "H 1s": {"electrons_per_atom": 0.6, "centre_eV": -5.35, "lower_mark_eV": -9.5, "upper_mark_eV": -3.2}, "O 2p": {"electrons_per_atom": 4.6, "centre_eV": -3.96, "lower_mark_eV": -7.5, "upper_mark_eV": -1.3}, "N 2p": {"electrons_per_atom": 3.6, "centre_eV": -6.39, "lower_mark_eV": -10.8, "upper_mark_eV": -1.5}, "S 3p": {"electrons_per_atom": 4.4, "centre_eV": -1.32, "lower_mark_eV": -5.0, "upper_mark_eV": -0.1}, "Cl 3p": {"electrons_per_atom": 5.1, "centre_eV": -3.39, "lower_mark_eV": -6.7, "upper_mark_eV": -1.6}}, "shares_within_0.3_eV_of_the_valence_band_top_percent": {"S 3p": 64, "C 2p": 18, "N 2p": 10, "Cl 3p": 4, "O 2p": 1, "H 1s": 1, "the rest": 2}, "shares_within_0.3_eV_of_the_conduction_band_bottom_percent": {"C 2p": 61, "S 3p": 12, "O 2p": 10, "N 2p": 8, "H 1s": 2, "Cl 3p": 1, "the rest": 6}, "shares_of_the_highest_filled_state_percent": {"S 3p": 77, "C 2p": 13, "N 2p": 5, "Cl 3p": 2, "H 1s": 1, "O 2p": 1, "the rest": 2}, "shares_of_the_lowest_empty_state_percent": {"C 2p": 61, "S 3p": 13, "O 2p": 11, "N 2p": 8, "H 1s": 2, "Cl 3p": 1, "the rest": 5}}, "ground_state": {"method": "r²SCAN+rVV10", "program": "our DFT code", "energy_above_hull_meV_per_atom": 233, "magnetic_order": "none"}, "notes_on_the_results": {"notes": ["What a shell has below the lowest energy that is counted, as in the 2s bands of N, O and F, is left out, so its count can be short. That limit may run through a band here, so the marks and centres of N 2p may depend on it."]}, "run_times": {"this_property": ["Our DFT code, r²SCAN+rVV10 single point with density of states (64 atoms, 45 k-points, 300-point k-mesh for the density of states): 4.3 min on 16 vCPUs (Intel Xeon)."]}}